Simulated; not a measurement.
{"formula": "Mg2Al3Ge", "space_group": "R-3m", "property": "optical response and colour of a metal", "method": {"name": "r²SCAN", "program": "dft", "known_error": "In our tests on 21 metals, its reflectance near 633 nm missed the measured one by 4 percentage points in the median, but by 19 to 28 in copper, TiN and AuAl₂, and in an earlier test by 38 in VN."}, "notes": ["The spectrum is that of independent particles, without local fields or spin–orbit coupling. The free electrons' damping isn't calculated, but taken as 0.1 eV. The transitions between bands are smeared by 0.1 eV, and their lifetimes, which would smooth peaks and dips, are left out.", "A reflectance is a flat surface's at normal incidence, and the colour is that of its mirror reflection in daylight. They and ε are means over polarisations. The film is free-standing and has that mean ε, and the sunlight is AM1.5G. The sphere is far smaller than the wavelength, and a value for a range is a mean over photon energy.", "The lowest plasmon is taken as the first energy at which ε₁ rises through zero with an ε₂ under 2, or under 5 if that zero is sharp. The strongest peak of energy loss can lie far higher. Over 8 eV ε₁ often grazes zero, so the plasmon can be many eV wide, and another zero could have counted. Its energy hasn't been tested against measurement."], "structure": {"cell": {"a": 5.397, "c": 13.035}, "sites": [["Mg", "6c", 0, 0, 0.3772], ["Al", "9d", 0.5, 0, 0.5], ["Ge", "3a", 0, 0, 0]], "relaxed_in": "r²SCAN", "starting_structure": "a calculated one from the Alexandria database"}, "values": {"unscreened_plasma_energy_of_free_electrons_eV": 7.71, "least_unscreened_plasma_energy_over_polarisations_eV": 7.37, "polarisation_of_plasmon_and_onset": "along c", "lowest_plasmon_eV": 14.64, "interband_onset_eV": null, "reflectance_percent": {"450 nm": 80, "550 nm": 79, "633 nm": 79, "650 nm": 79}, "permittivity_at_633_nm": {"ε1": -31, "ε2": 33}, "interband_ε2": {"0.5 eV": 105, "0.75 eV": 89, "1 eV": 71, "1.25 eV": 56, "1.5 eV": 45, "2 eV": 31, "3 eV": 13, "5 eV": 2.6}, "plasmonic_quality_−ε1/ε2_at_633_nm": 0.94, "colour_CIELAB": {"L*": 92, "a*": 0, "b*": 0, "C*": 0}, "sunlight_absorbed_by_an_opaque_piece_percent": 19, "daylight_through_a_10_nm_film_percent": 10, "width_of_hyperbolic_range_eV": 0.0, "absorption_of_a_small_sphere_in_water_um2_per_um3": {"400 to 700 nm": 6.2, "700 to 1350 nm": 1.8}, "mean_interband_ε2_from_800_to_2500_nm": 71}, "ground_state": {"method": "r²SCAN", "program": "dft", "energy_above_hull_meV_per_atom": 192, "magnetic_order": "none"}, "notes_on_the_results": {"notes": ["The free electrons' plasma energy is 7.71 eV (7.4 across c and 8.3 along c). The plasmon is given for light polarised along c, where the crystal conducts best. With the transitions between bands, the lowest plasmon lies at 14.64 eV, where that polarisation's ε₁ rises through zero and ε₂, with the free electrons' part, is 0.05.", "For light polarised along c, the ε₂ of the transitions between bands is already over 1 at 0.3 eV, the lowest energy that is looked at, so no onset is given. A clear window, in which it stays under 1 just above the plasmon, is looked for only where the plasmon lies under 5 eV.", "The absorption of a small sphere of it in water has no strong, clear peak between 0.5 and 5 eV, but rises to 60 μm² per μm³ by 5 eV. The sphere's plasmon needs ε₁ near −3.5 and a small ε₂."]}, "run_times": {"this_property": ["r²SCAN single point with independent-particle optics (6 atoms, 8×8×8 k-mesh, 57 bands, k·p interpolation between the k-points): 22 s on 4 vCPUs (AMD EPYC)."]}}